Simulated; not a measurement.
{"film": "amorphous In–Zn oxide (In:Zn = 1:5)", "defect": "an oxygen vacancy", "method": "Plane-wave PAW DFT in VASP 6.6.1, with the potentials In_d, Ga_d_GW, Zn, O and H, at 450 eV, in a periodic amorphous cell of about 72 metal atoms, made self-consistent at the one k-point (¼, ¼, ¼). Each run begins with a rough one in PBEsol, which in a charged cell gives a BRMIX warning, as it starts from neutral atoms. Every run is a single point at a structure that r²SCAN relaxed in our DFT code, in a cell that a learned potential had quenched. A defect's structure is a minimum from a search about one site. It needn't be the lowest there, nor its charge the stable one. The cell has one defect for about 100 O, and a uniform background cancels any charge. Its O are matched to the perfect film's by the least movement, which also names any vacant site, and a distance from the defect is from the nearest of that site and its H. The O K edge is the absorption of X-rays by one O's 1s electron, in the dipole approximation, as the mean of three polarisations. The cell is made self-consistent, without spin, with a whole 1s electron or half of one taken from that O and from the cell, in the meta-GGA r²SCAN or LAK. With that density held, the empty levels are found at four special k-points. A line's energy is its level, plus the cost in total energy of the whole hole in the same functional, plus one constant for each method, which puts crystalline ZnO's highest peak at 537.6 eV, the median of seven published spectra, which span 1.1 eV. Lines are Gaussians, 1 eV wide at half height, and there are no vibrations or excitations of a second electron. Everything is for 528 to 548 eV. The edge is where the cross-section first reaches 0.25 Mb, the mean energy is weighted by it, and a peak is a maximum that stands out by 3% of the highest. An initial-state shift is the depth of r²SCAN's 1s level with no hole, less the mean in the perfect cell. For that, the levels of the half of the atoms that lie furthest from the defect are aligned with the perfect cell's. The O is the hydroxyl's, or at a vacancy the one within 4 Å whose level the vacancy changes most, up or down. It's compared with the O at the same site of the perfect film. A film's spectrum would be the mean over all its O. The initial-state shifts aren't corrected for the charged defect's periodic images or background. In, Ga and Zn count as bonded to O within 2.65, 2.35 and 2.5 Å, and to H within 2.45, 2.2 and 2.25, and H to O within 1.3.", "film's_making": "The film is modelled by 6 cubic, periodic and stoichiometric cells of 150 atoms, with no surface and no hydrogen of their own. A learned potential cooled each from a melt, at 30 K/ps from 1,900 to 700 K, at no pressure. Most compositions were cooled more slowly, but those like this one then tend to crystallise. 2 more of this film's cells were dropped for beginning to crystallise. r²SCAN relaxed the cells to zero pressure, though a cube keeps a shear stress of about 1 GPa, and aged them: it put a vacancy (neutral, and +2) or a proton at each O, or a hydride beside each metal atom, relaxed, undid that and relaxed again, and kept any form that was over 0.04 eV lower with no O–O or metal–metal bond. A wider search can still find lower ones. A sputtered or ALD film isn't made so, and its structure may differ.", "known_errors": "At three sites in r²SCAN with a whole hole, a 3×3×3 mesh in place of the four k-points changed the cross-section by 1% on average, and moved the edge and peaks by at most 0.1 eV, though a faint peak can come or go. No larger cell was tried, and no second code has repeated a spectrum.", "lab_check": "Six measured peaks of crystalline β-Ga₂O₃, In₂O₃ and Mg(OH)₂ were compared with our nearest ones. On the scale that we had fixed beforehand, from the highest peaks of ZnO and MgO, r²SCAN's with a whole hole were 1.0 eV off on average, or 30% of the peaks' spacing, which misses our bar of 15%. That matched different peaks of MgO, so after seeing the spectra we set the scale here on ZnO alone. On it the miss is 0.5 eV (15%) with a whole hole in either functional, which is no fresh test. Half a hole does as well on the oxides, but gives no separate first peak in the hydroxide. The heights weren't checked, and we found no measured spectrum of a film like these or of a defect.", "series": "O K edges: oxygen vacancies in amorphous In–Zn oxide (In:Zn = 1:5)", "cell": {"name": "cell 2, site 101", "atoms_with_no_defect": "In12 Zn60 O78", "side_Å": 12.24, "film's_density_g/cm³": 5.92}, "charge": "+2", "metals_about_the_vacant_site_in_the_perfect_film": "In3Zn2", "atoms_within_4_Å_of_the_defect_or_described_below,_by_their_numbers_in_this_cell,_xyz_in_Å": "the vacant site: 0.00 0.00 0.00; In 9: -0.23 -2.12 -1.31; In 11: -2.36 0.01 0.85; O 117: -1.42 1.89 0.91; Zn 51: 0.43 2.07 1.42; In 1: 0.65 -1.18 2.20; Zn 41: 0.92 1.92 -1.59; O 89: 0.25 -2.64 0.71; O 113: -2.15 -1.68 -0.46; O 119: 1.79 -1.66 -1.60; O 139: 1.73 2.41 -0.02; O 75: 0.98 0.78 2.77; O 133: -1.47 -0.85 2.58; O 73: -2.90 0.81 -1.20; O 87: 2.68 -1.29 1.57; O 121: 1.37 0.85 -3.05; Zn 35: 2.46 -2.51 0.07; Zn 24: -2.22 2.62 -0.96; O 86: -1.17 -1.42 -3.11; O 109: -0.64 2.92 -2.11; Zn 28: -2.93 -0.73 -2.39", "O": "atom 117", "is": "the most changed O within 4 Å", "neighbours_(and_how_many_O_each_metal_has)": "Zn at 1.93 Å (4 O), Zn at 2.00 Å (4 O), In at 2.10 Å (5 O), Zn at 2.16 Å (5 O)", "from_the_defect_Å": 2.53, "in_the_perfect_film": "Zn at 1.94 Å (4 O), Zn at 1.97 Å (5 O), Zn at 2.10 Å (5 O), In at 2.12 Å (6 O)", "moved_from_there_Å": 0.23, "initial-state_shift_in_r²SCAN_eV": 0.25, "of_which_the_change_from_the_perfect_film_eV": 0.53, "absorption_in_the_perfect_film": {"cross-section_in_Mb_at_every_0.5_eV_from_528_eV": {"r²SCAN, whole hole": "0.00 0.00 0.00 0.00 0.00 0.01 0.04 0.11 0.19 0.34 0.59 0.81 0.89 0.93 0.92 0.87 0.91 1.03 0.95 0.80 0.77 0.74 0.70 0.65 0.58 0.51 0.44 0.36 0.33 0.33 0.33 0.31 0.33 0.35 0.34 0.34 0.33 0.34 0.35 0.37 0.38", "r²SCAN, half a hole": "0.00 0.00 0.00 0.01 0.02 0.05 0.09 0.15 0.23 0.39 0.58 0.73 0.83 0.89 0.90 0.89 1.02 1.13 1.06 1.04 1.00 0.97 0.92 0.84 0.78 0.71 0.57 0.47 0.45 0.43 0.39 0.40 0.41 0.41 0.41 0.38 0.37 0.38 0.40 0.42 0.41", "LAK, whole hole": "0.00 0.00 0.00 0.00 0.00 0.02 0.05 0.12 0.20 0.36 0.60 0.79 0.88 0.93 0.91 0.85 0.90 1.00 0.91 0.76 0.73 0.69 0.66 0.62 0.56 0.48 0.42 0.35 0.32 0.32 0.31 0.30 0.32 0.34 0.33 0.33 0.33 0.33 0.35 0.36 0.37"}, "peaks_in_eV_(and_Mb)": {"r²SCAN, whole hole": "534.6 (0.93), 536.6 (1.03)", "r²SCAN, half a hole": "536.5 (1.13)", "LAK, whole hole": "534.6 (0.93), 536.5 (1.00)"}, "edge_eV": {"r²SCAN, whole hole": 532.24, "r²SCAN, half a hole": 532.07, "LAK, whole hole": 532.2}, "mean_energy_eV": {"r²SCAN, whole hole": 538.51, "r²SCAN, half a hole": 538.73, "LAK, whole hole": 538.47}}, "absorption_with_the_defect": {"cross-section_in_Mb_at_every_0.5_eV_from_528_eV": {"r²SCAN, whole hole": "0.00 0.00 0.00 0.00 0.01 0.05 0.12 0.20 0.31 0.45 0.63 0.77 0.78 0.82 0.96 0.99 0.93 0.98 0.99 0.85 0.71 0.61 0.58 0.57 0.56 0.52 0.43 0.37 0.34 0.34 0.33 0.31 0.29 0.30 0.31 0.33 0.35 0.35 0.34 0.33 0.33", "r²SCAN, half a hole": "0.00 0.00 0.00 0.01 0.03 0.10 0.19 0.27 0.34 0.45 0.60 0.69 0.73 0.86 0.97 0.96 1.04 1.18 1.19 1.09 0.92 0.81 0.79 0.77 0.76 0.68 0.56 0.47 0.46 0.44 0.39 0.36 0.36 0.36 0.38 0.40 0.39 0.38 0.37 0.36 0.36", "LAK, whole hole": "0.00 0.00 0.00 0.00 0.02 0.07 0.13 0.21 0.33 0.48 0.63 0.73 0.75 0.82 0.97 0.99 0.92 0.96 0.95 0.80 0.66 0.57 0.54 0.54 0.53 0.49 0.41 0.35 0.33 0.33 0.32 0.29 0.29 0.29 0.30 0.33 0.35 0.35 0.34 0.33 0.33"}, "peaks_in_eV_(and_Mb)": {"r²SCAN, whole hole": "535.3 (1.00), 536.8 (1.01)", "r²SCAN, half a hole": "536.8 (1.20), 545.6 (0.40)", "LAK, whole hole": "535.2 (1.01), 536.7 (0.98)"}, "edge_eV": {"r²SCAN, whole hole": 531.76, "r²SCAN, half a hole": 531.37, "LAK, whole hole": 531.69}, "mean_energy_eV": {"r²SCAN, whole hole": 538.3, "r²SCAN, half a hole": 538.48, "LAK, whole hole": 538.25}}, "change_from_the_perfect_film_eV": {"edge": {"r²SCAN, whole hole": -0.49, "r²SCAN, half a hole": -0.7, "LAK, whole hole": -0.51}, "mean energy": {"r²SCAN, whole hole": -0.2, "r²SCAN, half a hole": -0.25, "LAK, whole hole": -0.22}}, "run_times": ["r²SCAN ground state, with core levels and field gradients, in VASP, 2 runs (149 to 150 atoms): 361 to 463 s each on 16 vCPUs (Intel Xeon).", "r²SCAN single point with a core hole, and its absorption at that density, in VASP, 2 runs (149 to 150 atoms): 978 to 1,144 s each on 16 vCPUs (AMD EPYC).", "r²SCAN single point with half a core hole, and its absorption at that density, in VASP, 2 runs (149 to 150 atoms): 1,013 to 1,249 s each on 16 vCPUs (AMD EPYC, Intel Xeon).", "LAK single point with a core hole, and its absorption at that density, in VASP, 2 runs (149 to 150 atoms): 1,371 to 1,414 s each on 16 vCPUs (AMD EPYC, Intel Xeon).", "LAK ground state, with core levels and field gradients, in VASP, 2 runs (149 to 150 atoms): 418 to 442 s each on 16 vCPUs (AMD EPYC, Intel Xeon)."]}